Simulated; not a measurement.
{"formula": "NiMn(OH)2Cl2", "space_group": "P3m1", "property": "refractive index and optical absorption", "method": {"name": "r²SCAN+U+rVV10 by independent particles, moved to HSE06's gap, without excitons, local fields, phonons or spin–orbit coupling", "program": "dft", "known_error": "We have no test on magnets, and in our tests on 54 other crystals with direct gaps over 1.2 eV, it missed the refractive index measured below the gap by 3% on average."}, "notes": ["In a magnet one shift for all transitions is crude, and those within an ion's own shell, which colour many such crystals, are missing. Its magnetic order, with its orbitals, has less symmetry than the given structure, and so adds to any difference between polarisations. Domains, or warmth, would average that part out. Local fields would lower the index and the absorption most for light polarised perpendicular to its layers. In our tests on four layered semiconductors, that index less the one within the layers was 0.2 to 0.6 too high, so a large birefringence may be half the real one, and a small one many times too small or of the wrong sign.", "The onsets share the error of HSE06's gap. In our tests on 44 magnetic insulators of 3d metals, HSE06 missed the measured gap, mostly an edge of absorption, by 0.7 eV on average, and was usually too wide.", "The remaining notes are on the crystal's structure and ground state.", "In our tests on oxides, the gap in r²SCAN with a U missed measured ones by 0.5 eV on average, and was about as often too wide as too narrow.", "r²SCAN+U+rVV10 can choose the wrong magnetic order, or give one to a crystal that really has none."], "caution": "The crystal's structure or ground state is in some doubt; see the notes after the results.", "structure": {"cell": {"a": 3.373, "c": 10.367}, "sites": [["Ni", "1a", 0, 0, 0], ["Mn", "1b", "1/3", "2/3", 0.4945], ["O", "1c", "2/3", "1/3", 0.4094], ["O", "1c", "2/3", "1/3", 0.9212], ["H", "1c", "2/3", "1/3", 0.316], ["H", "1c", "2/3", "1/3", 0.8277], ["Cl", "1a", 0, 0, 0.6558], ["Cl", "1b", "1/3", "2/3", 0.1425]], "relaxed_in": "r²SCAN+U+rVV10 (U = 2.4 eV on Ni and 1.7 eV on Mn)", "starting_structure": "a calculated one from the Open Quantum Materials Database"}, "values": {"refractive_index_at_long_wavelengths": 1.83, "electronic_permittivity": 3.35, "refractive_index_at_589_nm": 1.86, "refractive_index_at_589_nm_by_polarisation": {"across c": 1.86, "along c": 1.85}, "birefringence_at_long_wavelengths": 0.011, "birefringence_at_589_nm": 0.014, "abbe_number": 40, "onset_of_direct_absorption_at_1_per_μm_eV": 4.03, "onset_above_band_gap_eV": 0.4, "onset_of_direct_absorption_at_10_per_μm_eV": 5.54, "direct_absorption_at_589_nm_per_μm": 0, "efficiency_of_an_ideal_solar_cell_0.5_μm_thick_by_direct_absorption_percent": 0.1}, "ground_state": {"method": "r²SCAN+U+rVV10", "program": "dft", "energy_above_hull_meV_per_atom": 37, "magnetic_order": "ferrimagnetic"}, "notes_on_the_results": {"notes": ["Every transition is moved up by 1.12 eV, which makes the least direct gap 3.68 eV, as in HSE06. The band gap in HSE06 is 3.63 eV, and without phonons nothing is absorbed between the two.", "The transition across r²SCAN+U+rVV10's least direct gap is forbidden or nearly so: its Kane energy 2|p|²/m is under 0.01 eV. The first transition at that point whose mean Kane energy is 1 eV or more lies 2.09 eV higher.", "Direct absorption that is under 1 per μm, but can still matter in a thick piece, begins at the least direct gap of 3.68 eV.", "Some polarisation reaches 1 per μm at 4.01 eV, and at 4.22 eV all of them do, a spread of 0.21 eV. By axis, it is first reached at 4.06 eV across c and 4.01 eV along c. In between, the strongest absorption falls back to 0.70 per μm, at 4.16 eV.", "Up to 11 eV, the mean ε₂, smoothed by 0.1 eV, has peaks of 0.13 at 4.3 eV, 1.8 at 5.8 eV and 2.2 at 7.3 eV.", "The remaining notes are on the crystal's structure and ground state.", "In its magnetic order, a distortion shifts atoms by up to 0.02 Å, which is averaged out in the structure that is given."]}, "run_times": {"this_property": ["HSE06 single point with band energies (32 atoms, 18 k-points, bands at 10 k-points, spin-polarised): 2.9 min on 16 vCPUs (AMD EPYC).", "r²SCAN+U+rVV10 single point with independent-particle optics (32 atoms, 144 k-points, 257 bands, k·p interpolation between the k-points, spin-polarised): 7.7 min on 16 vCPUs (Intel Xeon).", "r²SCAN+U+rVV10 single point with independent-particle optics (32 atoms, 144 k-points, 1 k-point for the optics, 89 empty bands, spin-polarised): 8.8 min on 16 vCPUs (Intel Xeon).", "Together these used 5.2 vCPU-hours."]}}